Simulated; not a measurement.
{"formula": "RbGaH2", "space_group": "Pnma", "property": "effective masses", "method": {"name": "r²SCAN without spin–orbit coupling or phonons, as the bare bands' conductivity masses, averaged over each edge's carriers at 300 K", "program": "The DFT code and BoltzTraP2 26.3.1", "known_error": "In our tests against HSE06 with spin–orbit coupling, r²SCAN's mean masses were 8% off for the electrons of 12 semiconductors and 13% off for the holes of nine, which were mostly too light."}, "notes": ["A carrier's mass is the harmonic mean over directions.", "The distance to the next band is the least at one k-point, among the states within 0.1 eV of the edge.", "Coordinates of k are in the reciprocal axes of the conventional cell.", "The remaining notes are on the crystal's structure and ground state.", "The gap in r²SCAN is typically 20 to 30% too narrow, by our tests."], "values": {"electron_mass_mₑ": 0.27, "electron_masses_by_direction_mₑ": {"along b": 0.11, "along a": 0.63, "along c": 1.4}, "electron_density_of_states_mass_mₑ": 0.73, "effective_density_of_conduction_states_at_300_K_per_cm3": 1.6e+19, "conduction_bottom_at": "zone-boundary point k = (0.5, 0, 0)", "distance_to_the_next_conduction_band_eV": 0.0, "hole_mass_mₑ": 0.28, "hole_masses_by_direction_mₑ": {"along b": 0.098, "along c": 4.8, "along a": 6.1}, "hole_density_of_states_mass_mₑ": 1.2, "effective_density_of_valence_states_at_300_K_per_cm3": 3.4e+19, "valence_top_at": "Γ", "distance_to_the_next_valence_band_eV": 0.03}, "structure": {"cell": {"a": 7.464, "b": 4.488, "c": 9.462}, "sites": [["Rb", "4c", 0.1235, 0.25, 0.1746], ["Ga", "4c", 0.0629, 0.25, 0.5342], ["H", "4c", 0.1003, 0.25, 0.7057], ["H", "4c", 0.2757, 0.25, 0.4821]], "relaxed_in": "r²SCAN", "starting_structure": "a measured one, of the deuterated compound, from the Crystallography Open Database"}, "ground_state": {"method": "r²SCAN", "program": "dft", "energy_above_hull_meV_per_atom": 0, "magnetic_order": "none"}, "run_times": {"this_property": ["r²SCAN single point with band energies, 6 runs (16 atoms, 45 k-points): from 6 s (bands at 40 k-points) to 13 s (bands at 320 k-points) on 16 vCPUs (AMD EPYC), summing to 60 s.", "r²SCAN single point with band energies (16 atoms, 45 k-points, bands at 1 k-point): 8 s on 4 vCPUs (AMD EPYC).", "BoltzTraP2, band interpolation and Boltzmann transport (16 atoms, 5 bands, 659 irreducible k-points): 10 s on 4 vCPUs (AMD EPYC).", "Together these used 17 vCPU-minutes."]}}